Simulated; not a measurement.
{"formula": "NiCr2S4", "space_group": "C2/m", "property": "surface energy and band edges", "of": {"face": "(3 0 -1)", "termination": "2 S, with NiCr2 at 0.32 Å beneath it as cut"}, "method": {"name": "r²SCAN on a slab", "program": "dft", "known_error": "Magnets with a gap are untested, and on ten faces of other crystals ionisation energies were on average 0.8 eV too low in r²SCAN and 0.4 eV off in HSE06, and up to 1.7 and 1.1 too low."}, "notes": ["The slab was started in the crystal's magnetic order, and no other was tried at the face.", "The band edges given are the crystal's own.", "The surface stress is rough: in our test on one face of a metal, it went from 0.8 to 1.9 N/m with the mesh and the thickness.", "The moments are sizes, for each element's outermost atoms, however deep those lie. Each is within a sphere whose radius is about 0.4 of its atom's shortest bond, so a change in that bond at the face changes the value by that alone.", "The cut breaks 7.1 Cr–S (2.37 to 2.41 Å), 7.1 Ni–S (2.45 Å) and 3.5 Ni–Cr (2.92 Å) bonds per nm², for the two new faces together.", "The slab's atoms weren't shaken in DFT, so any distortion that orders the orbitals at the face may have been missed. In our tests with a U on six faces whose ions have a choice of orbitals, shaking lowered two surface energies, by 12 and 23%.", "The slab is bare and stoichiometric. A learned potential (PET-OMat) chose its cut and starting positions, from which r²SCAN relaxed it, with its middle held. A reconstruction may have been missed.", "The remaining notes are on the crystal's structure and ground state.", "A real form can lie above another if it is made at high pressure or temperature. DFT can also misrank two forms, as r²SCAN puts rutile above anatase, and hcp Co above bcc.", "r²SCAN's large moments can open a gap in a chalcogenide or pnictide of Fe, Co or Ni that is really a metal, as FeSe is, though a real gap may also be over twice as wide.", "r²SCAN can choose the wrong magnetic order, or give one to a crystal that really has none."], "caution": "Some of these results are doubtful; see the notes after them.", "structure": {"cell": {"a": 12.469, "b": 3.445, "c": 5.898, "beta": 117}, "sites": [["Ni", "2a", 0, 0, 0], ["Cr", "4i", 0.262, 0, 0.2818], ["S", "4i", 0.1208, 0, 0.4474], ["S", "4i", 0.3656, 0, 0.0214]], "relaxed_in": "r²SCAN", "starting_structure": "a calculated one from the Materials Project", "slab": {"atoms": 126, "thickness_A": 18.0, "surface_cell": {"a": 3.44, "b": 32.75, "gamma": 90.0}}}, "values": {"surface_energy_J_per_m2": 0.74, "ionisation_energy_eV": 5.73, "electron_affinity_eV": 5.29, "work_function_eV": 5.57, "gap_at_face_eV": 0.0, "tensile_surface_stress_averaged_over_directions_N_per_m": 1.1, "outer_atoms_move_out_from_slab_middle_A": {"S": -0.02}, "moment_within_spheres_of_topmost_atoms_μB": {"Cr": 2.58, "Ni": 1.18}, "their_moment_within_spheres_in_the_crystal_μB": {"Cr": 2.62, "Ni": 1.31}}, "ground_state": {"method": "r²SCAN", "program": "dft", "energy_above_hull_meV_per_atom": 10, "magnetic_order": "antiferromagnetic"}, "notes_on_the_results": {"notes": ["The slab has no gap. That may be because its faces have states of their own, but also because its d or f electrons have filled other orbitals than in the crystal, so all its values are doubtful.", "A calculation of the band edges in HSE06 failed.", "The remaining notes are on the crystal's structure and ground state.", "The crystal lies 10 meV per atom above another structure of this formula, one from our own calculations in space group I4_1md.", "Against the structure on which the magnetic orders were first compared, the lowest one's relaxation strains the crystal by up to 1.7% and shifts atoms by up to 0.06 Å."]}, "run_times": {"this_property": ["The learned potential PET-OMat, first guess at the structure, which DFT may not use (14 atoms): 11 s on 4 vCPUs (AMD EPYC).", "The learned potential PET-OMat, screening and relaxations of candidate slabs, 4 runs: from 2.0 min (at most 200 atoms, 2 faces) to 5.3 min (at most 96 atoms, 13 faces) on 16 vCPUs, summing to 12 min.", "r²SCAN relaxation in a fixed cell, 8 runs (spin-polarised, cell with vacuum): from 22 s (28 atoms, 14 k-points, 5 steps) to 9.6 min (84 atoms, 24 k-points, 8 steps) on 16 vCPUs, summing to 27 min.", "r²SCAN single point, 12 runs (spin-polarised): from 10 s (28 atoms, 10 k-points, cell with vacuum) to 12 min (126 atoms, 32 k-points, cell with vacuum) on 16 vCPUs (AMD EPYC), summing to 37 min.", "r²SCAN single point with band energies, 2 runs (spin-polarised): 9 s (14 atoms, 135 k-points, bands at 1 k-point) and 54 s (42 atoms, 27 k-points, bands at 23 k-points, cell with vacuum) on 16 vCPUs (AMD EPYC).", "r²SCAN single point with band energies (14 atoms, 36 k-points, bands at 1 k-point, spin-polarised): 12 s on 4 vCPUs (AMD EPYC).", "HSE06 single point with band energies (14 atoms, 36 k-points, bands at 3 k-points, spin-polarised): 33 s on 16 vCPUs (AMD EPYC).", "HSE06 single point, 2 runs (spin-polarised, cell with vacuum): 2.2 min (28 atoms, 10 k-points) and 10 min (56 atoms, 6 k-points) on 16 vCPUs (AMD EPYC).", "HSE06 single point, with its SCF unconverged, 2 runs (84 atoms, 6 k-points, spin-polarised, cell with vacuum): 72 min to 2.1 h each on 32 vCPUs (Intel Xeon).", "Together these used 129 vCPU-hours.", "These runs were for 3 cuts of its faces together."]}}